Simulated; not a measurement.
{"formula": "KH3Cl4", "space_group": "R-3c", "property": "relaxed structure and formation energy", "method": {"name": "r²SCAN", "program": "dft", "known_error": "On oxides and halides in our tests, it missed measured formation enthalpies by 0.07 eV per atom and volumes by 1% on average. Its competing phases and elements may have used any of our builds. Put on one zero, their energies agreed within 0.13 meV per atom in nine of ten, but about one magnetic run in fifty ended in another state."}, "notes": ["A learned potential took the relaxation's first steps, and DFT finished it. No distortion of lower symmetry was looked for, except any that an order of spins or orbitals brings, so the crystal may be unstable against one.", "The hull is built from a list of measured and predicted phases of these elements, in the same method. Most of those were relaxed by a learned potential and then loosely by DFT, which in a few left the potential's cell as it was.", "The formation energy leaves out zero-point energy, which matters with so much hydrogen.", "A label such as Cl1 counts that element's sites, in the structure's order.", "The formation energy is relative to bcc K, H₂ molecules and Cl₂ molecules.", "The gap of a halide in r²SCAN is typically 25 to 35% too narrow, by our tests."], "structure": {"cell": {"a": 9.597, "c": 12.838}, "sites": [["K", "6b", 0, 0, 0], ["H", "18e", 0.2056, 0, 0.25], ["Cl", "6a", 0, 0, 0.25], ["Cl", "18e", 0.3453, 0, 0.25]], "relaxed_in": "r²SCAN", "before_relaxation": {"source": "a guess, made by putting other elements into another crystal's structure, and relaxing or resizing it with learned potentials", "space_group": "R3c", "cell": {"a": 9.599, "c": 12.803}, "sites": [["K", "6a", 0, 0, 0], ["H", "18b", 0.0029, 0.2071, 0.2515], ["Cl", "6a", 0, 0, 0.2509], ["Cl", "18b", 0.0037, 0.3469, 0.2533]]}}, "values": {"formation_energy_eV_per_atom": -1.016, "energy_above_hull_meV_per_atom": 0, "cohesive_energy_eV_per_atom": 2.65, "band_gap_eV": 6.39, "gap_is_direct": true, "least_direct_gap_eV": 6.39, "density_g_per_cm3": 1.79, "volume_Å3_per_atom": 21.33, "magnetic_order": "none", "dimensions_of_bonding": 3, "is_polar": false, "nearest_neighbours_Å": {"H–Cl": 1.34, "K–Cl": 3.21}, "neighbours": {"K": "8 Cl (2 at 3.21 and 6 at 3.32 Å) [KCl₈ cube]", "H": "1 Cl at 1.34 Å, facing 1 Cl at 1.97 Å (Cl–H···Cl 180°)", "Cl1": "3 H at 1.97 Å (bonded to other atoms) and 2 K at 3.21 Å (K–Cl–K 180°)", "Cl2": "1 H at 1.34 Å and 2 K at 3.32 Å (K–Cl–K 127°)"}, "lowest_mixture_of_other_formulas": [{"formula": "HCl", "space_group": "Cmc2_1", "share_of_atoms": 0.5, "formation_energy_eV_per_atom": -0.585, "structure_is_from": "the Materials Project"}, {"formula": "KHCl2", "space_group": "I4/mcm", "share_of_atoms": 0.5, "formation_energy_eV_per_atom": -1.44, "structure_is_by_analogy": true}], "energy_above_that_mixture_meV_per_atom": -3}, "notes_on_the_results": {"notes": ["The crystal's relaxation began in space group R3c with 16 atoms in the primitive cell, and ended within 0.03 Å of the higher symmetry of space group R-3c.", "No other structure of this formula was found to lie lower.", "No moments survive from a start with parallel spins.", "The band gap is direct, at Γ. The valence bands are as high at a point near k = (0.14, 0.14, 0), to within 0.01 eV. Here k is in the reciprocal axes of the conventional cell."]}, "run_times": {"relaxation_and_ground_state": ["The learned potential PET-MAD, first guess at the structure, which DFT may not use (16 atoms): 14 s on 4 vCPUs (Intel Xeon).", "r²SCAN single point (16 atoms, 32 k-points, spin-polarised): 12 s on 4 vCPUs (Intel Xeon).", "r²SCAN relaxation (16 atoms, 32 k-points, 7 steps): 24 s on 4 vCPUs (Intel Xeon).", "r²SCAN relaxation (16 atoms, 112 k-points, 2 steps): 7 s on 16 vCPUs (AMD EPYC).", "r²SCAN single point with band energies (16 atoms, 32 k-points, bands at 42 k-points): 9 s on 16 vCPUs (Intel Xeon).", "r²SCAN single point with band energies, 2 runs (16 atoms, 32 k-points): 12 s (bands at 24 k-points) and 12 s (bands at 8 k-points) on 4 vCPUs (Intel Xeon).", "Together these used 9.2 vCPU-minutes."]}}